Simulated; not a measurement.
{"formula": "NiBr3", "space_group": "R-3", "property": "Bader charges", "method": {"name": "r²SCAN+U+rVV10 (U = 2.4 eV on Ni), with Bader's analysis of the density", "program": "our DFT code", "known_error": "In our tests on over 100 crystals, our DFT code's and VASP's mean charges of an element differed by 0.01 e in the median, and by about 0.3 e at most, in perchlorates, where our DFT code's match a calculation with all the electrons."}, "notes": ["A Bader charge is not an oxidation state: in a salt it's usually smaller, and in an alloy it also counts how the atoms share the space.", "Our own script averages the atoms' charges, and gives any maximum of the density on a bond between two like atoms of a non-metal or metalloid to those atoms.", "Electrons between the atoms, as in an electride, count as an atom's unless the density has a maximum there.", "The remaining notes are on the crystal's structure and ground state.", "r²SCAN+U+rVV10 can choose the wrong magnetic order, or give one to a crystal that really has none."], "caution": "The crystal's structure or ground state is in some doubt; see the notes after the results.", "structure": {"cell": {"a": 6.159, "c": 18.452}, "sites": [["Ni", "6c", 0, 0, 0.1662], ["Br", "18f", 0.0019, 0.3508, 0.4213]], "relaxed_in": "r²SCAN+U+rVV10 (U = 2.4 eV on Ni)", "starting_structure": "a calculated one, made by putting other elements into a structure from the Materials Project or the Crystallography Open Database and relaxing it with the learned potential PET-OMat"}, "values": {"mean_charges_e": {"Ni": 0.96, "Br": -0.32}, "mean_basin_volumes_Å3": {"Ni": 10.3, "Br": 30.2}}, "ground_state": {"method": "r²SCAN+U+rVV10", "program": "our DFT code", "energy_above_hull_meV_per_atom": 163, "magnetic_order": "ferromagnetic", "kind_of_order_is_decided_in_this_method": false}, "notes_on_the_results": {"notes": ["The remaining notes are on the crystal's structure and ground state.", "The magnetic order is undecided, since the lowest states are too close to rank with confidence.", "The crystal comes out as a metal with its U, which suits insulators: a U favours moments, and an order of charges or orbitals that would open a gap can be missed."]}, "run_times": {"this_property": ["Our DFT code, r²SCAN+U+rVV10 single point with Bader charges (8 atoms, 8×8×8 k-mesh, spin-polarised): 20 s on 16 vCPUs (AMD EPYC)."]}}